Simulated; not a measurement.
{"formula": "Hf2N2S", "space_group": "Immm", "property": "shifts of the vibrations at Γ with pressure", "method": {"name": "harmonic modes at Γ, from force constants by perturbation theory in r²SCAN, in cells with 2% less and more volume, with the shape and atoms relaxed", "program": "The DFT code, with our own scripts for the modes and their slopes", "known_error": "In our tests on 14 insulators without moments, half of 62 measured slopes, all under 10 cm⁻¹ per GPa, were met within 0.4, and nine in ten within 1.1."}, "notes": ["A Grüneisen parameter is −d ln ν/d ln V, and a slope is that times the frequency over the bulk modulus, both at zero pressure and 0 K.", "In our tests, two codes' Grüneisen parameters differed by up to 0.15 for lines above 170 cm⁻¹, and mostly by up to 0.4 for those from 90 to 150, and none under 90 was compared. For a line near 90 cm⁻¹ that pressure softens fast, they were −5.9 and −4.4.", "Polar modes are taken at their transverse frequencies.", "The values leave out spin–orbit coupling.", "The remaining notes are on the crystal's structure and ground state.", "A real form can lie above another if it is made at high pressure or temperature. DFT can also misrank two forms, as r²SCAN puts rutile above anatase, and hcp Co above bcc.", "The gap in r²SCAN is typically 20 to 30% too narrow, by our tests."], "caution": "The crystal's structure or ground state is in some doubt; see the notes after the results.", "structure": {"cell": {"a": 3.504, "b": 4.13, "c": 11.454}, "sites": [["Hf", "4i", 0, 0, 0.174], ["N", "4j", 0.5, 0, 0.2786], ["S", "2b", 0, 0.5, 0.5]], "relaxed_in": "r²SCAN", "starting_structure": "a calculated one from the Materials Project"}, "values": {"highest_mode_slope_cm-1_per_GPa": 5.6, "highest_mode_gruneisen_parameter": 1.16, "least_gruneisen_parameter_of_modes_from_50_cm-1": -2.6, "modes": [{"frequency_cm-1": 103, "symmetry": "B2u", "allowed_in": "infrared", "gruneisen_parameter": -2.6, "slope_cm-1_per_GPa": -1.9, "kinetic_energy_and_motion": "S 92%"}, {"frequency_cm-1": 131, "symmetry": "B2g", "allowed_in": "Raman", "gruneisen_parameter": 1.2, "slope_cm-1_per_GPa": 1.1, "kinetic_energy_and_motion": "Hf 100%"}, {"frequency_cm-1": 149, "symmetry": "B3g", "allowed_in": "Raman", "gruneisen_parameter": 1.5, "slope_cm-1_per_GPa": 1.6, "kinetic_energy_and_motion": "Hf 100%"}, {"frequency_cm-1": 174, "symmetry": "B3u", "allowed_in": "infrared", "gruneisen_parameter": 6.11, "slope_cm-1_per_GPa": 7.5, "kinetic_energy_and_motion": "S 85%"}, {"frequency_cm-1": 208, "symmetry": "Ag", "allowed_in": "Raman", "gruneisen_parameter": 0.85, "slope_cm-1_per_GPa": 1.3, "kinetic_energy_and_motion": "Hf 100%"}, {"frequency_cm-1": 313, "symmetry": "B1u", "allowed_in": "infrared", "gruneisen_parameter": 2.69, "slope_cm-1_per_GPa": 6.0, "kinetic_energy_and_motion": "S 85%"}, {"frequency_cm-1": 408, "symmetry": "B3u", "allowed_in": "infrared", "gruneisen_parameter": 0.62, "slope_cm-1_per_GPa": 1.8, "kinetic_energy_and_motion": "N 89%; stretches Hf–N"}, {"frequency_cm-1": 426, "symmetry": "B2u", "allowed_in": "infrared", "gruneisen_parameter": 2.88, "slope_cm-1_per_GPa": 8.7, "kinetic_energy_and_motion": "N 93%; stretches Hf–N"}, {"frequency_cm-1": 466, "symmetry": "Ag", "allowed_in": "Raman", "gruneisen_parameter": 0.71, "slope_cm-1_per_GPa": 2.3, "kinetic_energy_and_motion": "N 100%"}, {"frequency_cm-1": 561, "symmetry": "B1u", "allowed_in": "infrared", "gruneisen_parameter": 0.41, "slope_cm-1_per_GPa": 1.6, "kinetic_energy_and_motion": "N 90%"}, {"frequency_cm-1": 630, "symmetry": "B2g", "allowed_in": "Raman", "gruneisen_parameter": 0.55, "slope_cm-1_per_GPa": 2.5, "kinetic_energy_and_motion": "N 100%; stretches Hf–N"}, {"frequency_cm-1": 680, "symmetry": "B3g", "allowed_in": "Raman", "gruneisen_parameter": 1.16, "slope_cm-1_per_GPa": 5.6, "kinetic_energy_and_motion": "N 100%; stretches Hf–N"}], "bulk_modulus_GPa": 141, "percent_change_of_axes_for_1_percent_of_volume": {"a": 0.28, "b": 0.25, "c": 0.47}}, "ground_state": {"method": "r²SCAN", "program": "dft", "energy_above_hull_meV_per_atom": 44, "magnetic_order": "none"}, "notes_on_the_results": {"notes": ["A separate calculation of its harmonic spectrum, by frozen waves, found no imaginary mode at its own wavevectors.", "The remaining notes are on the crystal's structure and ground state.", "The crystal lies 44 meV per atom above another structure of this formula, one built by analogy with a form of Zr₂N₂S, in space group P6_3/mmc."]}, "run_times": {"this_property": ["r²SCAN relaxation in a fixed cell, 6 runs (5 atoms, 480 k-points): from 9 s (1 step) to 29 s (4 steps) on 4 vCPUs (AMD EPYC), summing to 2.0 min.", "r²SCAN DFPT Γ-point phonons with their ground state, 3 runs (5 atoms, 200 k-points): 11 to 20 s each on 16 vCPUs (Intel Xeon), summing to 51 s.", "Together these used 21 vCPU-minutes."]}}